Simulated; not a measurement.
{"subject": "Diffusion of one Pt adatom on Ni(100)", "series": ["Adatoms on Ni(100), in which the adatom changes", "Pt adatoms on metals' fcc (100) faces, in which the substrate's metal changes"], "substrate": "The cell has Ni₈₀ and one adatom, in 10.05 × 10.05 Å at 90°, and is 23.0 Å high. It was cut from the fcc crystal (a = 3.554 Å in RPBE), with close-packed rows along x, and its lowest 32 atoms are held. In RPBE the slab's moments of over 0.3 μB are all parallel. The clean slab was relaxed in each semilocal method, also from one random shake, which found nothing lower by over 0.02 eV. No other reconstruction was tried, whatever the real face does.", "method": {"RPBE": "Plane-wave PAW in the DFT code, with a cutoff of 420 eV (the middle of a smooth one), 3 × 3 k-points centred on Γ, Gaussian smearing of 0.15 eV extrapolated to zero, and a dipole correction. Spin is collinear, with a free moment. Each site and saddle is converged to 0.03 eV/Å on DFT's own forces, and each saddle's DFT curvature along its path is negative or nearly zero, unless a doubt says otherwise. Forces had an SCF tolerance of 1e-6 eV an atom, which is looser than the default. Each energy had the default, and the program's search for lower electronic states. In a magnetic slab that search keeps the order of the slab's moments.", "r²SCAN+rVV10": "Converged in the same way at its own lattice constant (-2.5%), with a cutoff of 570 eV. Its points began at RPBE's, and it had no search of its own for other sites or paths.", "search": "The learned potential PET-OMat-S v1.0.0, corrected to this case's 31 RPBE points, proposed the structures. From 5 unlike places it found 1 site and traced 1 path between sites, and 2 exchanges with one surface atom, of which DFT followed the lowest if it came within about 0.6 eV of the hops. Every energy here is DFT's, but which sites a saddle joins, and the stability of each point in other directions, rest on that corrected potential.", "left_out": "The energies have no zero-point or thermal part, and no spin–orbit coupling. The cell is neutral, and the surface has no defects but those named."}, "known_errors": ["Against 87 measured barriers on flat faces, mostly of metals, r²SCAN+rVV10's median error is 26% (0.08 eV), more often too high than too low, which misses our mark of 20%. Between cases that share an adatom or a substrate and differ by over 0.1 eV, it has the right order in 169 of 186 pairs, with a mean error of 47% of the mean difference. The measurements have errors too, and those of different laboratories sometimes differ severalfold. On the 67 that all three have, the median errors are 25% in r²SCAN+rVV10, 26% in PBEsol and 19% in RPBE.", "Against 26 measured adsorption energies of metal atoms, nearly all on metals, r²SCAN+rVV10's median error is 26% (0.53 eV; always guessing the measured median gives 15%), and it binds too strongly in 21. That misses our mark of 10%.", "A harder search from other starts, begun on another potential, was made for 24 random cases of this sort. It changed none of 31 barriers by over 0.03 eV, and 2 more had a value in only one of the searches. Rearranged structures are only met by chance, and it met one over 0.1 eV below the usual search's lowest in 1 of those cases. In one its lowest site was 1.6 eV (20%) higher.", "In 15 random cases on flat metals, two more layers with a finer k-mesh and more vacuum changed barriers by a mean of 0.01 eV (2% of their mean size) and at most 0.03 eV, and adsorption energies by a mean of 0.04 eV (1% or less of their mean size) and at most 0.14 eV. In 1 case the larger cell gave no barrier. In one more the two cells' lowest sites were unlike structures, 2.8 eV apart.", "In 11 random cases on flat metals, a wider cell changed barriers by a mean of 0.01 eV (3% of their mean size) and at most 0.07 eV, and adsorption energies by a mean of 0.04 eV (1% of their mean size) and at most 0.11 eV. In one more the two cells' lowest sites were unlike structures, 1.1 eV apart."], "meanings": "An adsorption energy is from the clean slab and the free atom, and is negative where the atom binds. A barrier for hopping is the highest saddle on the lowest route that was found from the adatom's lowest site to a copy of it, less that site's energy. A structure counts as rearranged, and not as a site, if an atom of the slab has left its place, or if the adatom lies over 2 Å below where it would touch the slab from above (by covalent radii). In an exchange the adatom takes a surface atom's place, and that atom becomes the adatom. Its barrier also counts from the lowest site.", "energies_eV": {"barrier for hopping, in the easiest direction": {"RPBE": 0.915, "r²SCAN+rVV10": 1.071}, "barrier for exchange with a surface atom": {"RPBE": 1.064, "r²SCAN+rVV10": 1.168}, "adsorption energy": {"RPBE": -4.711, "r²SCAN+rVV10": -5.878}}, "rates_per_second": {"about": "At 25, 100, 250 and 400 °C, for crossing one copy of that saddle from the site that its barrier counts from, by transition-state theory with no tunnelling or recrossing. Every method takes RPBE's prefactors, which treat the adatom alone, on a held slab, as a quantum harmonic oscillator. The prefactors haven't been checked against measurements, and an error of 0.1 eV in a barrier changes a rate 49-fold at 25 °C and 5.6-fold at 400 °C.", "hopping, in the easiest direction": {"prefactor": "2.3e12, 2.3e12, 2.3e12, 2.3e12 (from vibrations of 2.5, 2.5 and 3.8 THz at the site, and 2.6 and 4.0 THz across the saddle)", "RPBE": "7.8e-4, 1.0e0, 3.5e3, 3.2e5", "r²SCAN+rVV10": "1.8e-6, 7.8e-3, 1.1e2, 2.2e4"}, "exchange with a surface atom": {"prefactor": "2.3e12, 2.3e12, 2.3e12, 2.3e12 (assumed to be that for hopping in the easiest direction, so these rates may be tenfold off or more)", "RPBE": "2.4e-6, 9.8e-3, 1.3e2, 2.5e4", "r²SCAN+rVV10": "4.1e-8, 3.8e-4, 1.3e1, 4.1e3"}}, "routes_in_RPBE": {"barrier for hopping, in the easiest direction": "Routes of this height span the whole plane. On the corrected potential one of them has 1 move, of 2.5 Å, and advances by (0.0, -2.5) Å.", "barrier for exchange with a surface atom": "On the corrected potential the Ni atom that is pushed out ends 3.7 Å from where the adatom was."}, "sites_and_saddles_in_RPBE": {"lowest site": {"place": "a fourfold hollow", "nearest_neighbours_A": "1 Ni at 2.47, 3 Ni at 2.48", "height_over_the_clean_slab's_outermost_atom_A": 1.72, "most_displaced_atom_of_the_slab": "Ni, by 0.08 Å", "adatom's_Bader_charge_e": -0.46, "adatom's_Hirshfeld_moment_muB_along_the_top_layer's": 0.43, "change_in_the_work_function_eV": -0.07, "atoms_around_the_adatom_A": "Pt 0.00 0.00 0.00; Ni -1.29 -1.30 -1.67; Ni -1.29 1.30 -1.67; Ni 1.30 -1.30 -1.66; Ni 1.30 1.29 -1.66; Ni 0.01 0.00 -3.42"}, "saddle of the hop": {"energy_over_the_lowest_site_eV": 0.915, "place": "a bridge", "nearest_neighbours_A": "2 Ni at 2.35", "height_over_the_clean_slab's_outermost_atom_A": 1.88, "most_displaced_atom_of_the_slab": "Ni, by 0.12 Å", "adatom's_Bader_charge_e": -0.41, "adatom's_Hirshfeld_moment_muB_along_the_top_layer's": 0.44, "change_in_the_work_function_eV": -0.04, "adatom's_rough_share_of_the_motion_along_the_path": 0.92, "atoms_around_the_adatom_A": "Pt 0.00 0.00 0.00; Ni -1.37 0.00 -1.92; Ni 1.37 0.00 -1.91; Ni -1.26 2.49 -1.84; Ni -1.26 -2.49 -1.84; Ni 1.26 2.49 -1.84; Ni 1.26 -2.49 -1.84; Ni 0.00 1.26 -3.60; Ni 0.00 -1.26 -3.60"}, "saddle of the exchange": {"energy_over_the_lowest_site_eV": 1.064, "nearest_neighbours_A": "2 Ni at 2.38, 1 Ni at 2.39, 1 Ni at 2.69", "height_over_the_clean_slab's_outermost_atom_A": 1.21, "most_displaced_atom_of_the_slab": "Ni, by 1.74 Å, with its neighbours 2 Ni at 2.27, 1 Pt at 2.39, 1 Ni at 2.51 Å", "adatom's_Bader_charge_e": -0.48, "adatom's_Hirshfeld_moment_muB_along_the_top_layer's": 0.36, "change_in_the_work_function_eV": 0.1, "adatom's_rough_share_of_the_motion_along_the_path": 0.51, "atoms_around_the_adatom_A": "Pt 0.00 0.00 0.00; Ni -0.86 1.86 -1.20; Ni 1.86 -0.86 -1.20; Ni -1.69 -1.69 -0.04; Ni 1.72 1.72 -1.16; Ni 0.44 0.44 -2.84; Ni 0.49 -2.05 -2.90; Ni -2.05 0.49 -2.90; Ni -3.37 -0.72 -1.22; Ni -0.72 -3.37 -1.22; Ni 1.77 -3.34 -1.23; Ni -3.34 1.77 -1.23; Ni -2.00 -2.00 -2.86"}, "end of the exchange": {"nearest_neighbours_A": "1 Ni at 2.46, 2 Ni at 2.54, 1 Ni at 2.59, 4 Ni at 2.62, 1 Ni at 2.65", "height_over_the_clean_slab's_outermost_atom_A": 0.21, "most_displaced_atom_of_the_slab": "Ni, by 2.54 Å, with its neighbours 1 Ni at 2.34, 2 Ni at 2.42, 1 Pt at 2.46 Å", "place": "in the place of the atom that it pushed out", "adatom's_Bader_charge_e": -0.58, "adatom's_Hirshfeld_moment_muB_along_the_top_layer's": 0.29, "change_in_the_work_function_eV": -0.21, "atoms_around_the_adatom_A": "Pt 0.00 0.00 0.00; Ni -1.41 -1.41 1.44; Ni 2.53 -0.04 -0.20; Ni -0.04 2.53 -0.20; Ni 1.23 1.23 -1.93; Ni 1.22 -1.30 -1.92; Ni -1.30 1.22 -1.92; Ni -0.05 -2.62 -0.14; Ni -2.62 -0.05 -0.14; Ni -1.31 -1.31 -1.90; Ni 2.48 2.48 -0.21; Ni 2.47 -2.56 -0.21; Ni -2.56 2.47 -0.21; Ni -2.60 -2.60 -0.18; Ni -0.04 -0.04 -3.71"}}, "clean_surface": {"work_function_eV": {"RPBE": 4.72, "r²SCAN+rVV10": 5.06}, "top_layer's_d_band_centre_from_the_Fermi_level_eV": {"RPBE": {"Ni": -1.35}}, "largest_Hirshfeld_moment_of_an_atom_muB": {"RPBE": 0.75, "r²SCAN+rVV10": 0.79}}, "free_atom": {"moment_muB": {"RPBE": 2.0, "r²SCAN+rVV10": 2.0}}, "run_times": ["r²SCAN+rVV10 relaxation of a bulk metal in the DFT code (1 atoms): 9 s on 8 vCPUs (AMD EPYC).", "r²SCAN+rVV10 relaxation of a clean slab (80 atoms): 512 s on 16 vCPUs (AMD EPYC).", "RPBE relaxation of a bulk metal in the DFT code (1 atoms): 8 s on 8 vCPUs (AMD EPYC).", "RPBE relaxation of a clean slab, 2 runs (80 atoms): 27 to 224 s each on 16 vCPUs (AMD EPYC).", "search for sites and paths on the learned potential PET-OMat-S v1.0.0 (81 atoms): 123 s on 8 vCPUs (Intel Xeon).", "RPBE single points that steer the search in the DFT code, 4 runs (81 atoms): 11 to 16 s each on one H100.", "search for sites and paths on the learned potential PET-OMat-S v1.0.0, corrected to the DFT points so far, 3 runs (81 atoms): 91 to 204 s each on 8 vCPUs (AMD EPYC, Intel Xeon).", "RPBE points that settle a minimum, and its search for lower states, in the DFT code, 2 runs (81 atoms): 32 to 48 s each on one H100.", "RPBE points that settle a saddle, and its search for lower states, in the DFT code, 2 runs (81 atoms): 46 to 141 s each on one H100.", "RPBE single point of a clean slab, with the search for lower states, in the DFT code (80 atoms): 217 s on 16 vCPUs (AMD EPYC).", "RPBE states of a free atom in the DFT code (1 atoms): 24 s on 8 vCPUs (AMD EPYC).", "RPBE single points for the adatom's vibrations in the DFT code, 2 runs (81 atoms): 30 to 46 s each on one H100.", "r²SCAN+rVV10 single point of a clean slab, with the search for lower states, in the DFT code (80 atoms): 42 s on one H100.", "r²SCAN+rVV10 states of a free atom in the DFT code (1 atoms): 323 s on 8 vCPUs (AMD EPYC).", "r²SCAN+rVV10 points that settle a minimum, and its search for lower states, in the DFT code (81 atoms): 65 s on one H100.", "r²SCAN+rVV10 points that settle a saddle, and its search for lower states, in the DFT code, 2 runs (81 atoms): 95 to 113 s each on one H100."]}